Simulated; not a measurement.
{"material": "amorphous Zr₁O₁.₇₁N₀.₁₉ on monolayer MoS₂", "family": "amorphous insulators on monolayer channels", "design": {"channel": "MoS2", "host": "Zr", "guest": null, "share": 0.3, "nitrogen": 0.1}, "what": "one periodic stack of amorphous Zr₁O₁.₇₁N₀.₁₉ and monolayer MoS₂, with two interfaces", "formula": "Mo12Zr38H8N8O68S24", "method": "A stack is periodic, with one perfect trigonal prismatic sheet of 12 formula units between the two faces of a film of the insulator. The film was melted and quenched alone by the learned potential PET-MAD, with every mass set to 25 u, and four hydrogens on each face, which extra anions balance (two H₂O in an oxide). Restraints kept it within 21 Å, the anions apart, and each hydrogen on an anion near its face. That potential, with D3's dispersion, laid the sheet on the film and set the stack's height. Then r²SCAN+rVV10 relaxed its atoms for up to about eight steps at Γ, and r²SCAN at one other k-point lined up the sheet and the film's middle by the potentials at their atoms. The insulator's edges are medians over 6 cells of the glass alone, which PET-MAD quenched and r²SCAN relaxed. They are from PBE0 with 1/ε∞ of exact exchange, in one snapshot of PET-MAD's zero-point and 300 K vibrations. The sheet is cut from the 2H crystal, as r²SCAN+rVV10 relaxes that. Its edges are the free sheet's in HSE06, each moved as spin–orbit coupling moves r²SCAN's. The code is our DFT code, but for the crystal, the spin–orbit shifts and the glass's ε∞, which are VASP's.", "check_against_measurements": {"summary": "This method failed its check, against 20 barriers for holes by photoemission on MoS₂ and WS₂ of one or more layers. A change of insulator was 1.31 eV off (root mean square), where 0.5 was allowed and predicting no change gives 1.28. The values were 1.0 eV off, and the worst, one each of TiO₂ and ZnO, 2.5 eV. Three changes of channel on silica were 0.95 eV off, against 0.57. Six conduction edges by internal photoemission were from 0.4 eV too low to 1.4 eV too high. These figures are from before hydrogen was tethered to the anions in the melt. The channel's gap, which the barrier for electrons subtracts, is unchecked, as are the density, the permittivity and the bonds.", "properties": {}}, "caveats": ["The barriers rest on the dipoles of the film's faces, which the potential and the assumed amount of hydrogen set, and the standard errors leave that out. The potential feels no long-range field, and nothing keeps a film unpolarised. So a stack's barriers are for the film's middle, between faces whose own can differ by 2 eV. An insulator that is grown on a sheet may meet it quite differently, and its screening of the sheet's gap isn't included.", "A stack has a gap if r²SCAN gives it over 0.3 eV at its one k-point. The others are averaged in, and the mean is unsound if they are the majority.", "By our own rule, a cell is partly crystallised if its cations' strongest Bragg peak is over half a perfect crystal's. Glassy ones have 0.15 to 0.4 of it, and some lie between.", "The hybrid's gaps of these glasses can miss those of real films by about 2 eV either way. Silica's is 9.9 eV against a measured 8.9 (Afanas'ev and Stesmans, 2000).", "The quick quench leaves defects in some films, such as molecules of water, or silicon with under four anions."], "against_photoemission": "This very pair wasn't compared. In the check's ZrO₂ on monolayer MoS₂, the barrier for holes is 1.51 eV below one group's measured value. In the check's ZrO₂ on multilayer MoS₂, the barrier for holes is 0.23 eV above one group's measured value. Those two groups' measurements conflict by about 1.7 eV, once the calculated change with thickness is allowed for. Nitrogen moves the valence edge, and this design may miss by another amount.", "this_stack": {"electron_barrier_ev": 1.42, "hole_barrier_ev": 1.228, "r2scan_gap_at_one_k_point_ev": 1.621}, "mean_of_all_stacks": {"electron_barrier_ev": 1.592, "hole_barrier_ev": 1.056, "percent_with_a_gap": 100.0}, "partly_crystallised": false, "strongest_bragg_peak_of_the_cations": 0.4, "closest_pair_across_without_hydrogen": {"atoms": "S–O", "angstrom": 2.94}, "hydrogens_on_no_anion": 0, "quench_ps": 13.8, "structure_from_learned_potential": {"lattice_angstrom": [[11.0, 0.0, 0.0], [-5.5, 9.526, 0.0], [0.0, 0.0, 24.303]], "sites_fractional": [["Mo", 0.1832, 0.6762, 0.0598], ["S", 0.8493, 0.3416, 0.9951], ["S", 0.8502, 0.3437, 0.1227], ["Mo", 0.3492, 0.009, 0.0594], ["S", 0.0168, 0.6749, 0.9947], ["S", 0.0148, 0.6763, 0.1226], ["Mo", 0.1814, 0.174, 0.0598], ["S", 0.8493, 0.8423, 0.9946], ["S", 0.8516, 0.8449, 0.1213], ["Mo", 0.3506, 0.5094, 0.0606], ["S", 0.017, 0.1764, 0.9951], ["S", 0.0148, 0.175, 0.1233], ["Mo", 0.5161, 0.8425, 0.0594], ["S", 0.1856, 0.5098, 0.9969], ["S", 0.1825, 0.5091, 0.1241], ["Mo", 0.5168, 0.3412, 0.0601], ["S", 0.1835, 0.0099, 0.9951], ["S", 0.182, 0.0082, 0.1231], ["Mo", 0.6825, 0.6751, 0.059], ["S", 0.3496, 0.3411, 0.9975], ["S", 0.3493, 0.3412, 0.1241], ["Mo", 0.8493, 0.0101, 0.0584], ["S", 0.5154, 0.6754, 0.9956], ["S", 0.517, 0.677, 0.1236], ["Mo", 0.6817, 0.1748, 0.0594], ["S", 0.3493, 0.8422, 0.9955], ["S", 0.3497, 0.8431, 0.1236], ["Mo", 0.8487, 0.5086, 0.0587], ["S", 0.5157, 0.1755, 0.9956], ["S", 0.5152, 0.1745, 0.1235], ["Mo", 0.0172, 0.8431, 0.0583], ["S", 0.6812, 0.5074, 0.9951], ["S", 0.6834, 0.509, 0.1234], ["Mo", 0.0164, 0.3417, 0.0594], ["S", 0.6816, 0.0087, 0.9951], ["S", 0.6832, 0.0088, 0.1229], ["O", 0.2805, 0.2846, 0.3859], ["Zr", 0.2298, 0.1884, 0.7373], ["Zr", 0.475, 0.9994, 0.5718], ["O", 0.572, 0.4153, 0.6064], ["O", 0.6889, 0.6989, 0.227], ["O", 0.7137, 0.2639, 0.3572], ["O", 0.3068, 0.2733, 0.4982], ["O", 0.6688, 0.2951, 0.8206], ["N", 0.0455, 0.6147, 0.2721], ["O", 0.6963, 0.4107, 0.7054], ["N", 0.3266, 0.6045, 0.572], ["Zr", 0.7092, 0.0597, 0.6827], ["O", 0.1288, 0.7756, 0.8485], ["Zr", 0.4702, 0.3124, 0.3632], ["O", 0.1644, 0.9676, 0.447], ["O", 0.3591, 0.9614, 0.5022], ["O", 0.9285, 0.5409, 0.7643], ["Zr", 0.1051, 0.3437, 0.3547], ["Zr", 0.495, 0.2938, 0.5231], ["O", 0.4293, 0.5594, 0.4685], ["O", 0.7093, 0.0162, 0.3237], ["O", 0.4093, 0.4776, 0.8812], ["O", 0.9105, 0.6264, 0.425], ["Zr", 0.1897, 0.8934, 0.7846], ["O", 0.1106, 0.9958, 0.5903], ["Zr", 0.7674, 0.9482, 0.5073], ["O", 0.1249, 0.532, 0.662], ["O", 0.6881, 0.4802, 0.5191], ["Zr", 0.6765, 0.6355, 0.3017], ["O", 0.607, 0.7454, 0.3505], ["O", 0.4155, 0.1511, 0.5857], ["N", 0.4072, 0.6224, 0.6769], ["O", 0.1634, 0.5531, 0.7794], ["O", 0.3791, 0.866, 0.7867], ["O", 0.6645, 0.6843, 0.6569], ["O", 0.1116, 0.2063, 0.6794], ["O", 0.9257, 0.7244, 0.5347], ["O", 0.9328, 0.7556, 0.6532], ["O", 0.4924, 0.0102, 0.3922], ["Zr", 0.5252, 0.1112, 0.8026], ["O", 0.9785, 0.2902, 0.2916], ["Zr", 0.8662, 0.3856, 0.2944], ["O", 0.9944, 0.0505, 0.5088], ["O", 0.1516, 0.7037, 0.4893], ["Zr", 0.2552, 0.4388, 0.5099], ["O", 0.8459, 0.9831, 0.6426], ["O", 0.1778, 0.8076, 0.362], ["O", 0.3971, 0.8666, 0.2778], ["O", 0.4214, 0.6243, 0.7837], ["Zr", 0.5285, 0.5715, 0.7287], ["N", 0.2785, 0.5121, 0.3263], ["O", 0.8756, 0.4843, 0.6072], ["O", 0.7376, 0.6746, 0.7584], ["Zr", 0.7942, 0.9427, 0.371], ["Zr", 0.3075, 0.6894, 0.7297], ["O", 0.0414, 0.4474, 0.5336], ["O", 0.5763, 0.8951, 0.5403], ["O", 0.9988, 0.1102, 0.3848], ["Zr", 0.526, 0.2536, 0.6594], ["O", 0.7849, 0.5304, 0.3112], ["O", 0.1902, 0.7916, 0.7156], ["Zr", 0.7665, 0.6156, 0.5957], ["O", 0.5782, 0.1141, 0.7243], ["Zr", 0.2552, 0.4674, 0.8332], ["Zr", 0.6539, 0.1752, 0.4315], ["O", 0.8544, 0.1464, 0.5594], ["Zr", 0.5294, 0.7345, 0.6036], ["N", 0.2321, 0.8352, 0.595], ["Zr", 0.1417, 0.1346, 0.4428], ["O", 0.1907, 0.2883, 0.7958], ["Zr", 0.7508, 0.6339, 0.4622], ["O", 0.124, 0.3806, 0.4434], ["O", 0.7402, 0.0409, 0.4419], ["N", 0.6982, 0.231, 0.2481], ["O", 0.653, 0.1844, 0.621], ["O", 0.8718, 0.8055, 0.336], ["O", 0.6162, 0.1788, 0.5199], ["O", 0.6112, 0.5293, 0.4048], ["O", 0.5264, 0.9031, 0.6412], ["Zr", 0.0222, 0.1208, 0.5941], ["O", 0.3263, 0.0948, 0.7999], ["Zr", 0.24, 0.4192, 0.6506], ["O", 0.7224, 0.9284, 0.7359], ["Zr", 0.8185, 0.3054, 0.5538], ["Zr", 0.3136, 0.8683, 0.4263], ["O", 0.547, 0.0008, 0.8629], ["O", 0.7797, 0.8286, 0.4462], ["O", 0.0623, 0.9544, 0.7389], ["Zr", 0.2311, 0.6651, 0.3192], ["O", 0.4899, 0.4684, 0.3137], ["Zr", 0.018, 0.5114, 0.4483], ["N", 0.1806, 0.3165, 0.5814], ["Zr", 0.1258, 0.8755, 0.525], ["Zr", 0.1548, 0.6208, 0.581], ["O", 0.5174, 0.2564, 0.4403], ["Zr", 0.732, 0.4912, 0.7957], ["Zr", 0.9684, 0.6892, 0.3442], ["O", 0.5164, 0.4321, 0.7941], ["O", 0.8753, 0.2618, 0.6908], ["O", 0.3458, 0.7153, 0.3984], ["O", 0.6909, 0.7323, 0.5517], ["Zr", 0.9014, 0.4469, 0.6895], ["Zr", 0.1528, 0.9043, 0.6546], ["O", 0.3194, 0.093, 0.687], ["O", 0.8433, 0.5513, 0.8635], ["N", 0.0317, 0.4988, 0.3656], ["Zr", 0.838, 0.8467, 0.7061], ["O", 0.4374, 0.1595, 0.316], ["Zr", 0.0244, 0.5687, 0.842], ["O", 0.1074, 0.4677, 0.88], ["O", 0.3877, 0.3676, 0.6962], ["O", 0.8314, 0.3473, 0.4693], ["Zr", 0.4389, 0.5845, 0.3858], ["Zr", 0.5697, 0.081, 0.3035], ["H", 0.7104, 0.2098, 0.2086], ["H", 0.0421, 0.6552, 0.2347], ["H", 0.7398, 0.7674, 0.1996], ["H", 0.3527, 0.8792, 0.2456], ["H", 0.4814, 0.443, 0.831], ["H", 0.417, 0.8547, 0.8217], ["H", 0.4072, 0.4356, 0.9164], ["H", 0.6013, 0.0253, 0.8962]]}, "structure_after_r2scan": {"lattice_angstrom": [[11.0, 0.0, 0.0], [-5.5, 9.526, 0.0], [0.0, 0.0, 24.303]], "sites_fractional": [["Mo", 0.2114, 0.6684, 0.0583], ["S", 0.8783, 0.3358, 0.9938], ["S", 0.8783, 0.3363, 0.1224], ["Mo", 0.3781, 0.0026, 0.0578], ["S", 0.0447, 0.6674, 0.9933], ["S", 0.0446, 0.6693, 0.1219], ["Mo", 0.2104, 0.1677, 0.0586], ["S", 0.8774, 0.8351, 0.9934], ["S", 0.8796, 0.8366, 0.1213], ["Mo", 0.3784, 0.5027, 0.0591], ["S", 0.0457, 0.1701, 0.9937], ["S", 0.044, 0.1686, 0.1225], ["Mo", 0.5446, 0.8354, 0.058], ["S", 0.2134, 0.5023, 0.9949], ["S", 0.2112, 0.5025, 0.1232], ["Mo", 0.5458, 0.3354, 0.0592], ["S", 0.2118, 0.0028, 0.9934], ["S", 0.2109, 0.0009, 0.1223], ["Mo", 0.7108, 0.6686, 0.0582], ["S", 0.3786, 0.3346, 0.996], ["S", 0.3776, 0.3346, 0.1233], ["Mo", 0.8784, 0.003, 0.0576], ["S", 0.5442, 0.6684, 0.9941], ["S", 0.5443, 0.6694, 0.1224], ["Mo", 0.7113, 0.1692, 0.0582], ["S", 0.3777, 0.8351, 0.9937], ["S", 0.3782, 0.8359, 0.1224], ["Mo", 0.8775, 0.5022, 0.0581], ["S", 0.5452, 0.17, 0.9939], ["S", 0.5443, 0.1677, 0.1227], ["Mo", 0.0452, 0.8354, 0.0573], ["S", 0.7102, 0.5015, 0.9942], ["S", 0.712, 0.503, 0.1231], ["Mo", 0.0453, 0.336, 0.0584], ["S", 0.711, 0.0026, 0.9937], ["S", 0.7117, 0.0022, 0.1222], ["O", 0.2775, 0.2891, 0.386], ["Zr", 0.2174, 0.1886, 0.7381], ["Zr", 0.4636, 0.0002, 0.5719], ["O", 0.562, 0.4173, 0.6069], ["O", 0.6924, 0.7171, 0.2278], ["O", 0.6959, 0.2712, 0.3578], ["O", 0.2964, 0.2753, 0.4985], ["O", 0.6625, 0.2968, 0.819], ["N", 0.0331, 0.6143, 0.2733], ["O", 0.6862, 0.4126, 0.7058], ["N", 0.3166, 0.6071, 0.5727], ["Zr", 0.6988, 0.0611, 0.6824], ["O", 0.1173, 0.7756, 0.8493], ["Zr", 0.4694, 0.3192, 0.3627], ["O", 0.1563, 0.9707, 0.4473], ["O", 0.3511, 0.9642, 0.5018], ["O", 0.9193, 0.544, 0.7651], ["Zr", 0.0948, 0.3445, 0.3548], ["Zr", 0.4854, 0.297, 0.5232], ["O", 0.4207, 0.5599, 0.4691], ["O", 0.7006, 0.0261, 0.3264], ["O", 0.3987, 0.4757, 0.8823], ["O", 0.9013, 0.6284, 0.4255], ["Zr", 0.1789, 0.8937, 0.7856], ["O", 0.1, 0.9976, 0.5911], ["Zr", 0.7585, 0.9503, 0.5082], ["O", 0.1149, 0.5336, 0.663], ["O", 0.678, 0.4834, 0.5191], ["Zr", 0.6695, 0.6427, 0.3023], ["O", 0.5977, 0.7502, 0.3514], ["O", 0.4056, 0.1532, 0.5857], ["N", 0.3985, 0.6248, 0.6774], ["O", 0.1516, 0.5518, 0.7802], ["O", 0.3691, 0.8663, 0.7877], ["O", 0.6558, 0.6865, 0.6569], ["O", 0.0999, 0.2106, 0.6804], ["O", 0.9163, 0.7275, 0.5348], ["O", 0.924, 0.756, 0.6538], ["O", 0.4794, 0.0127, 0.3918], ["Zr", 0.5166, 0.1132, 0.8024], ["O", 0.9643, 0.2906, 0.2929], ["Zr", 0.8534, 0.3867, 0.2956], ["O", 0.9869, 0.0523, 0.5087], ["O", 0.1413, 0.7071, 0.4891], ["Zr", 0.2455, 0.4413, 0.5103], ["O", 0.8361, 0.9845, 0.6422], ["O", 0.1686, 0.8111, 0.3614], ["O", 0.3892, 0.8654, 0.2774], ["O", 0.41, 0.6241, 0.7846], ["Zr", 0.5183, 0.5728, 0.729], ["N", 0.2683, 0.5129, 0.3263], ["O", 0.8652, 0.4862, 0.6075], ["O", 0.7278, 0.6768, 0.7584], ["Zr", 0.7841, 0.9474, 0.3722], ["Zr", 0.2971, 0.6897, 0.7306], ["O", 0.0323, 0.4508, 0.5337], ["O", 0.5676, 0.8977, 0.5409], ["O", 0.9912, 0.1139, 0.3848], ["Zr", 0.5147, 0.255, 0.6592], ["O", 0.7739, 0.5347, 0.3112], ["O", 0.1826, 0.7947, 0.7162], ["Zr", 0.7577, 0.6183, 0.5961], ["O", 0.5669, 0.1145, 0.7241], ["Zr", 0.2448, 0.4669, 0.834], ["Zr", 0.6425, 0.1767, 0.4318], ["O", 0.8467, 0.1503, 0.559], ["Zr", 0.5203, 0.737, 0.6037], ["N", 0.2237, 0.8389, 0.5947], ["Zr", 0.1357, 0.1394, 0.4424], ["O", 0.1796, 0.2863, 0.7978], ["Zr", 0.7427, 0.6381, 0.4627], ["O", 0.1146, 0.3814, 0.4436], ["O", 0.7295, 0.0427, 0.4425], ["N", 0.6895, 0.2298, 0.2473], ["O", 0.6419, 0.1845, 0.6207], ["O", 0.8629, 0.8085, 0.3374], ["O", 0.6058, 0.1818, 0.5197], ["O", 0.6056, 0.5349, 0.4043], ["O", 0.516, 0.9047, 0.6413], ["Zr", 0.0128, 0.1229, 0.5938], ["O", 0.3174, 0.0953, 0.7994], ["Zr", 0.2285, 0.419, 0.6517], ["O", 0.7117, 0.9296, 0.7357], ["Zr", 0.8076, 0.3071, 0.5539], ["Zr", 0.3014, 0.8689, 0.4264], ["O", 0.5457, 0.0033, 0.8616], ["O", 0.7713, 0.8324, 0.4468], ["O", 0.0523, 0.9561, 0.739], ["Zr", 0.2217, 0.6658, 0.3193], ["O", 0.4821, 0.4759, 0.3144], ["Zr", 0.0075, 0.5138, 0.4489], ["N", 0.173, 0.3186, 0.5821], ["Zr", 0.116, 0.8799, 0.5251], ["Zr", 0.145, 0.6235, 0.5815], ["O", 0.5066, 0.259, 0.4405], ["Zr", 0.7223, 0.4935, 0.7959], ["Zr", 0.9594, 0.6916, 0.345], ["O", 0.5068, 0.4343, 0.795], ["O", 0.8631, 0.2639, 0.6909], ["O", 0.3355, 0.7162, 0.3986], ["O", 0.6814, 0.7348, 0.5517], ["Zr", 0.8913, 0.4498, 0.6899], ["Zr", 0.144, 0.9065, 0.6551], ["O", 0.309, 0.0962, 0.6869], ["O", 0.8328, 0.5512, 0.8643], ["N", 0.0232, 0.5015, 0.3661], ["Zr", 0.8275, 0.8482, 0.7062], ["O", 0.4306, 0.1665, 0.3139], ["Zr", 0.0141, 0.5691, 0.8427], ["O", 0.1017, 0.473, 0.882], ["O", 0.3766, 0.3686, 0.6975], ["O", 0.8214, 0.3476, 0.4693], ["Zr", 0.4293, 0.5853, 0.3861], ["Zr", 0.554, 0.0801, 0.3033], ["H", 0.7307, 0.19, 0.2192], ["H", 0.0313, 0.6584, 0.2362], ["H", 0.7715, 0.7861, 0.2071], ["H", 0.3768, 0.8586, 0.2378], ["H", 0.472, 0.4444, 0.8322], ["H", 0.4119, 0.8558, 0.8214], ["H", 0.3948, 0.4235, 0.9148], ["H", 0.6188, 0.031, 0.8885]]}, "definitions": "The barrier for holes is the channel's valence edge less the insulator's, and that for electrons is the insulator's conduction edge less the channel's. By our own rule, the glass's valence edge passes over one filled level for every 20 anions, which in oxides usually puts it 0.2 to 0.7 eV under the highest, and with nitrogen can put it further. Its conduction edge passes over up to as many empty levels that are spread over fewer than ten atoms.", "run_times": ["r²SCAN and HSE06 on the channel in our DFT code, 2 runs (3 to 12 atoms): 8 to 30 s each on 16 vCPUs (AMD EPYC, Intel Xeon).", "melt, quench and vibrations of the glass with PET-MAD, 6 runs (99 atoms): 1,173 to 2,043 s each on 4 vCPUs (AMD EPYC, Intel Xeon).", "r²SCAN relaxation of the glass in our DFT code, 6 runs (99 atoms): 108 to 392 s each on 16 vCPUs (AMD EPYC).", "levels of the glass in our DFT code, once with HSE06 and twice with dielectric-dependent PBE0, 6 runs (99 atoms): 217 to 528 s each on 16 vCPUs (AMD EPYC, Intel Xeon).", "melt and quench of the film with PET-MAD, 16 runs (122 atoms): 1,449 to 2,379 s each on 4 vCPUs (AMD EPYC).", "relaxation of the sheet on the film with PET-MAD and D3, 16 runs (158 atoms): 440 to 732 s each on 4 vCPUs (AMD EPYC).", "r²SCAN+rVV10 relaxation of the stack in our DFT code, 16 runs (158 atoms): 68 to 264 s each on 16 vCPUs (AMD EPYC, Intel Xeon)."]}